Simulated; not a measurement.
{"formula": "Sc2Co", "space_group": "I4/mcm", "property": "surface energy and work function", "of": {"face": "(1 1 0)", "terminations": ["2 Sc, with Sc at 1.61 Å beneath it as cut", "Sc, with 2 Co at 0.63 Å beneath it as cut"]}, "method": {"name": "r²SCAN on a slab", "program": "dft", "known_error": "In our r²SCAN tests on four faces of Fe and Ni, work functions were 0.25 to 1.0 eV too low, and Fe's mean surface energy matched measurement; other magnets' are untested."}, "notes": ["The slab was started in the crystal's magnetic order, and no other was tried at the face.", "The surface stress is rough: in our test on one face of a metal, it went from 0.8 to 1.9 N/m with the mesh and the thickness.", "The moments are sizes, for each element's outermost atoms, however deep those lie. Each is within a sphere whose radius is about 0.4 of its atom's shortest bond, so a change in that bond at the face changes the value by that alone.", "The cut breaks 35.8 Sc–Sc (3.22 to 3.62 Å) and 15.9 Sc–Co (2.71 Å) bonds per nm², for the two new faces together.", "The slab's two sides differ, so its energy and stress are their means, and any pair of numbers is in the order of the terminations.", "The slab is bare and stoichiometric. A learned potential (PET-OMat) chose its cut and starting positions, from which r²SCAN relaxed it, with its middle held. A reconstruction may have been missed, and no other thickness was tried.", "The remaining notes are on the crystal's structure and ground state.", "r²SCAN puts the magnetic metals Cr, Fe and Co too low in energy beside many of their compounds, so one that has been made can seem unstable, most of all where that element is among its competing phases.", "r²SCAN can give a metal moments that are too large, or that the real one lacks, and can choose the wrong order."], "caution": "Some of these results are doubtful; see the notes after them.", "values": {"mean_surface_energy_J_per_m2": 1.45, "work_function_eV": [3.49, 3.14], "mean_tensile_surface_stress_averaged_over_directions_N_per_m": 1.0, "outer_atoms_move_out_from_slab_middle_A": [{"Sc": -0.27}, {"Sc": 0.12}], "moment_within_spheres_of_topmost_atoms_μB": [{"Co": 0.52}, {"Co": 0.97}], "their_moment_within_spheres_in_the_crystal_μB": [{"Co": 0.87}, {"Co": 0.87}]}, "structure": {"cell": {"a": 6.325, "c": 5.623}, "sites": [["Sc", "8h", 0.1797, 0.6797, 0], ["Co", "4a", 0, 0, 0.25]], "relaxed_in": "r²SCAN", "starting_structure": "a measured one from the Crystallography Open Database", "slab": {"atoms": 36, "thickness_A": 13.4, "surface_cell": {"a": 5.62, "b": 8.94, "gamma": 90.0}}}, "ground_state": {"method": "r²SCAN", "program": "dft", "energy_above_hull_meV_per_atom": 63, "magnetic_order": "antiferromagnetic"}, "notes_on_the_results": {"notes": ["Those differ slightly, which adds to the error of any difference between the runs, and can by itself fail a check.", "Another cut of this face, which the learned potential puts about as low or lower, wasn't calculated to the end or failed a check.", "The remaining notes are on the crystal's structure and ground state.", "Learned potentials relaxed some other structures of this formula and put them higher, and DFT didn't calculate them, so one may still be lower."]}, "run_times": {"this_property": ["The learned potential PET-OMat, first guess at the structure, which DFT may not use (12 atoms): 6 s on 4 vCPUs (AMD EPYC).", "The learned potential PET-OMat, screening and relaxations of candidate slabs, 3 runs (at most 96 atoms): from 44 s (1 face) to 3.5 min (12 faces) on 16 vCPUs, summing to 5.7 min.", "r²SCAN relaxation in a fixed cell, 4 runs (spin-polarised, cell with vacuum): from 3.0 min (36 atoms, 35 k-points, 4 steps) to 75 min (72 atoms, 16 k-points, 9 steps) on 16 vCPUs (Intel Xeon), summing to 89 min.", "r²SCAN single point, 8 runs (spin-polarised): from 84 s (12 atoms, 1,008 k-points) to 9.8 min (60 atoms, 42 k-points, cell with vacuum) on 16 vCPUs (Intel Xeon), summing to 37 min.", "r²SCAN single point (72 atoms, 36 k-points, spin-polarised, cell with vacuum): 49 min on 32 vCPUs (Intel Xeon).", "r²SCAN relaxation in a fixed cell, with its SCF unconverged (36 atoms, 35 k-points, spin-polarised, cell with vacuum): 28 min on 16 vCPUs (Intel Xeon).", "r²SCAN relaxation in a fixed cell (36 atoms, 35 k-points, spin-polarised, cell with vacuum, 6 steps): 95 min on 32 vCPUs (Intel Xeon).", "Together these used 120 vCPU-hours.", "These runs were for 5 cuts of its faces together."]}}